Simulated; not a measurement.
{"formula": "AgTa2F12", "space_group": "P-1", "property": "refractive index and optical absorption", "method": {"name": "r²SCAN+rVV10 by independent particles, moved to HSE06's gap, without excitons, local fields, phonons or spin–orbit coupling", "program": "dft", "known_error": "We have no test on magnets, and in our tests on 54 other crystals with direct gaps over 1.2 eV, it missed the refractive index measured below the gap by 3% on average."}, "notes": ["The onsets share the error of HSE06's gap. We have no test on such magnets, and in our tests on 44 magnetic insulators of 3d metals HSE06 missed the measured gap by 0.7 eV on average.", "Coordinates of k are in the reciprocal axes of the conventional cell.", "The remaining notes are on the crystal's structure and ground state.", "Without a U, the gap in r²SCAN+rVV10 of a compound with moments on an open d shell can be several times too narrow.", "r²SCAN+rVV10 can choose the wrong magnetic order, or give one to a crystal that really has none."], "caution": "Some of these results are doubtful; see the notes after them.", "values": {"refractive_index_at_long_wavelengths": 1.58, "electronic_permittivity": 2.5, "refractive_index_at_589_nm": 1.6, "refractive_index_at_589_nm_by_polarisation": {"at 40° from c": 1.54, "at 13° from b": 1.63, "at 50° from a": 1.64}, "birefringence_at_long_wavelengths": 0.081, "birefringence_at_589_nm": 0.094, "abbe_number": 40, "onset_of_direct_absorption_at_1_per_μm_eV": 3.25, "onset_above_band_gap_eV": 0.04, "onset_of_direct_absorption_at_10_per_μm_eV": 4.85, "direct_absorption_at_589_nm_per_μm": 0, "efficiency_of_an_ideal_solar_cell_0.5_μm_thick_by_direct_absorption_percent": 0.4}, "structure": {"cell": {"a": 4.975, "b": 5.417, "c": 8.782, "alpha": 76.56, "beta": 88.6, "gamma": 65.63}, "sites": [["Ag", "1a", 0, 0, 0], ["Ta", "2i", 0.2335, 0.5262, 0.7218], ["F", "2i", 0.1669, 0.2461, 0.2743], ["F", "2i", 0.1994, 0.2797, 0.9252], ["F", "2i", 0.1799, 0.2804, 0.6237], ["F", "2i", 0.2893, 0.7417, 0.8662], ["F", "2i", 0.2972, 0.7503, 0.545], ["F", "2i", 0.3525, 0.6907, 0.2242]], "relaxed_in": "r²SCAN+rVV10", "starting_structure": "a measured one from the Crystallography Open Database"}, "ground_state": {"method": "r²SCAN+rVV10", "program": "dft", "energy_above_hull_meV_per_atom": 0, "magnetic_order": "ferromagnetic", "kind_of_order_is_decided_in_this_method": false}, "notes_on_the_results": {"notes": ["Every transition is moved up by 1.93 eV, which makes the least direct gap 3.21 eV, as in HSE06. That is also its band gap, to within 0.02 eV.", "The transition across r²SCAN+rVV10's least direct gap, at the zone-boundary point k = (0.5, 0.5, 0.5), is forbidden or nearly so: its Kane energy 2|p|²/m is under 0.01 eV. No transition at that point up to 3.0 eV higher has a mean Kane energy of 1 eV.", "Some polarisation reaches 1 per μm at 3.21 eV, but from 3.33 to 4.16 eV none does, and only at 7.57 eV do they all.", "Up to 10 eV, the mean ε₂, smoothed, has 5 peaks, of which the lowest in energy and the most prominent are 0.14 at 4.3 eV, 1.2 at 6.0 eV, 0.58 at 7.8 eV and 5.4 at 9.8 eV.", "The shift exceeds the gap that it corrects, so the strength of the absorption near the edge is uncertain. Where that absorption is strong, the index is uncertain too, even at long wavelengths. In a magnet one shift for all transitions is crude, and those within an ion's own shell, which colour many such crystals, are missing. Local fields would lower the index and the absorption most for light polarised perpendicular to its layers. In our tests on four layered semiconductors, that index less the one within the layers was 0.2 to 0.6 too high, so a large birefringence may be half the real one, and a small one many times too small or of the wrong sign.", "A weaker band lies below the main absorption, and the onset at 1 per μm may be either's.", "The remaining notes are on the crystal's structure and ground state.", "Its volume ends 6% smaller than in the measured structure from which it began. The calculation leaves out thermal and zero-point expansion.", "The magnetic order is undecided, since the lowest states are too close to rank with confidence."]}, "run_times": {"this_property": ["HSE06 single point with band energies (15 atoms, 40 k-points, bands at 3 k-points, spin-polarised): 2.6 min on 16 vCPUs (AMD EPYC).", "r²SCAN+rVV10 single point with independent-particle optics, 2 runs (15 atoms, 216 k-points, spin-polarised): 37 s (1 k-point for the optics, 30 empty bands) and 5.8 min (56 empty bands) on 16 vCPUs (AMD EPYC).", "Together these used 2.4 vCPU-hours."]}}